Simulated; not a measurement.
{"material": "amorphous Hf₆₀Al₂₀Zr₂₀ oxide", "nominal_atomic_percent": {"Al": 6.9, "Hf": 20.69, "O": 65.52, "Zr": 6.9}, "how_its_cells_were_made": "The learned potential PET-MAD-S 1.6 cooled 6 melts of about 101 atoms (starting temperature 4000 to 4300 K) at 89 to 280 K/ps, with its pressure corrected to DFT's, to 45% of their starting temperature, and then to 300 K in a few ps. VASP, in r²SCAN+rVV10 without spin, then relaxed each glass's atoms and volume at 0 K. Springs kept the hot anions from pairing. So fast a quench leaves more disorder than a real glass has, and the composition may really crystallise or unmix.", "cell": "Number 6 of 6. One cell's values scatter about the glass's.", "atoms_in_the_cell": {"Al": 8, "Hf": 21, "O": 68, "Zr": 7}, "structure": {"method": "A learned potential's quench, last relaxed in r²SCAN+rVV10 by our DFT code.", "cubic_cell_side_angstrom": 10.602, "positions_angstrom": {"Al": [[3.33, 6.13, 8.96], [8.21, 1.01, 6.24], [1.33, 9.67, 9.54], [5.85, 2.0, 8.63], [6.48, 3.3, 0.74], [7.5, 4.36, 9.02], [4.69, 10.06, 3.05], [9.61, 1.1, 3.53]], "Hf": [[2.69, 10.19, 7.24], [4.78, 2.91, 3.08], [10.36, 3.81, 6.21], [7.31, 0.27, 1.01], [1.95, 4.29, 3.74], [2.49, 8.29, 4.09], [2.04, 5.06, 0.84], [10.46, 6.6, 9.15], [8.37, 9.02, 9.19], [10.32, 9.31, 6.17], [8.25, 6.55, 6.6], [4.59, 4.6, 6.02], [4.16, 0.68, 10.46], [9.92, 1.58, 8.93], [5.28, 1.25, 5.99], [4.09, 8.01, 0.46], [5.03, 6.51, 3.15], [10.16, 6.7, 3.61], [7.7, 3.97, 4.07], [2.03, 6.35, 6.36], [2.27, 1.16, 4.42]], "O": [[0.57, 2.86, 7.77], [2.81, 2.17, 10.56], [5.87, 5.27, 4.61], [5.52, 6.72, 1.12], [1.2, 5.96, 2.64], [6.59, 7.62, 5.97], [3.6, 3.44, 4.68], [8.54, 6.97, 9.75], [1.01, 9.13, 7.8], [0.93, 2.74, 4.8], [4.51, 9.85, 1.24], [2.9, 10.05, 3.34], [1.48, 10.18, 5.51], [2.95, 4.48, 9.55], [0.05, 8.5, 10.12], [6.35, 4.09, 2.36], [0.69, 5.23, 5.03], [10.49, 2.28, 0.15], [2.8, 2.23, 2.72], [4.53, 0.98, 4.08], [6.91, 0.03, 5.39], [3.11, 8.24, 6.28], [9.38, 7.61, 1.9], [0.78, 7.62, 5.35], [7.08, 5.37, 7.66], [2.46, 4.32, 6.8], [0.88, 3.64, 1.97], [9.97, 5.49, 7.47], [6.19, 2.73, 4.66], [6.14, 0.7, 9.91], [8.71, 2.76, 5.76], [7.9, 2.27, 0.89], [0.7, 8.51, 3.1], [4.7, 10.04, 6.8], [5.27, 1.96, 1.32], [4.96, 8.52, 4.05], [9.0, 0.11, 10.2], [8.8, 5.36, 5.09], [9.03, 2.71, 3.12], [6.47, 10.22, 2.78], [1.39, 0.76, 8.7], [9.22, 0.14, 7.54], [2.56, 6.79, 0.04], [8.94, 10.55, 2.32], [0.64, 0.77, 3.0], [7.75, 4.78, 0.19], [9.44, 0.28, 5.06], [3.41, 7.57, 2.37], [4.65, 7.3, 9.24], [3.02, 1.42, 6.34], [8.69, 3.1, 8.77], [1.74, 6.63, 8.31], [4.91, 3.08, 7.21], [6.99, 7.21, 3.07], [9.33, 8.01, 7.57], [8.89, 5.24, 2.54], [1.38, 10.32, 0.64], [7.42, 8.85, 0.46], [4.11, 6.11, 7.25], [3.24, 6.1, 4.62], [6.85, 1.51, 7.31], [4.14, 1.32, 8.56], [0.12, 5.19, 10.56], [3.19, 9.53, 9.49], [3.59, 4.66, 2.27], [8.96, 8.11, 4.91], [6.68, 8.9, 8.31], [6.05, 3.44, 9.61]], "Zr": [[5.16, 8.1, 7.33], [7.1, 8.9, 4.31], [1.42, 1.68, 1.31], [2.62, 2.81, 8.22], [7.67, 6.79, 1.1], [9.4, 3.74, 1.18], [10.39, 9.35, 1.57]]}}, "density": {"method": "The volume that VASP's r²SCAN+rVV10 gave after the learned potential's quench.", "known_error": "It was 4% from the measured density (root mean square) in 45 oxide glasses and dense films.", "g_per_cm3": 7.93}, "thermal_conductivity": {"method": "Calculated by the harmonic theory of Allen and Feldman, in r²SCAN+rVV10 without spin, by our plane-wave PAW DFT code. That relaxed the cell's atoms again at its volume, to 0.003 eV/Å, and found its force constants by perturbation theory, at 500 eV and Γ. They were interpolated to 4×4×4 wavevectors, with the long-ranged forces of the Born charges. A mode's diffusivity sums its couplings to the others by the heat flux, and we gave that sum's delta function a Gaussian's standard deviation of 1.2 meV, which is four spacings of the lower half of the modes. The modes have Bose–Einstein statistics, and the structure is frozen at every temperature. Anharmonicity, the long free paths of sound waves, any electrons' heat and a film's interfaces are left out.", "known_error": "It usually reads low, and it failed its check on films. For about 55 bulk oxide glasses at room temperature, it gave a median 0.8 of the measured value, and 0.65 to 1.1 for eight in ten. About a quarter of those were measured as diffusivities, which we multiplied by our own heat capacities. For 19 oxide and nitride films the median was 0.8 too, but that range was 0.5 to 1.6, and it predicted the changes between one laboratory's films no better than assuming none. In–Zn and In–Ga–Zn oxides read 0.45 to 0.75, and no oxide of Hf or Zr could be checked. Other temperatures are nearly unchecked, and the cold values can be much lower still, as Si₃N₄'s was at 100 K.", "at_300_k_w_per_m_k": 0.928, "along_x_y_and_z_at_300_k_w_per_m_k": [0.875, 0.912, 0.997], "by_temperature_w_per_m_k": {"100 K": 0.416, "150 K": 0.601, "200 K": 0.745, "250 K": 0.851, "300 K": 0.928, "400 K": 1.03, "500 K": 1.08, "600 K": 1.11}}, "dielectric_response": {"method": "Perturbation theory in r²SCAN+rVV10 by our DFT code, on a shifted 2×2×2 mesh, with the ions' part from the harmonic modes at Γ. One soft mode can dominate that part in a cell.", "known_error": "These weren't themselves checked against measurements. In 356 oxide cells both constants were a median 2% above those of a method in VASP, whose static constant erred by about 25% against measured oxides. That one was 1.6 to 1.8 times too high for five of nine films with much La or Zr, and only 0.4 to 0.6 of the four highest measured constants, those of Nb₂O₅, SrTa₂O₆, LaLuO₃ and a bismuth borate.", "electronic_dielectric_constant": 4.36, "static_dielectric_constant": 21.4, "mean_born_charges_e": {"Al": 3.02, "Hf": 5.0, "O": -2.44, "Zr": 5.22}}, "notes_on_the_results": {"remarks": ["1 of the 6 melts showed Bragg peaks at first, and ended amorphous only when cooled again, faster."]}, "run_times": ["r²SCAN+rVV10 relaxation, perturbation theory with a field and Allen–Feldman sums in our DFT code (104 atoms): 710 s on 16 vCPUs (AMD EPYC)."]}